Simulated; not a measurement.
{"formula": "Sc2ZrRh3Ge3", "space_group": "Amm2", "property": "plasma frequency and Fermi velocity", "method": {"name": "r²SCAN", "program": "The DFT code and BoltzTraP2 26.3.1", "known_error": "In our tests on 28 metals, its plasma frequencies missed the measured ones by 13% in the median and were mostly too high, most of all in the magnets Fe and FeSn, at 1.7 and 2.6 times the measured."}, "notes": ["BoltzTraP2 interpolated the bands from 234 irreducible k-points. The sums over the Fermi surface are at 300 K, without spin–orbit coupling. The plasma frequency is Drude's, unscreened. All electrons are taken to have one mean free path λ, which isn't calculated. Correlations that make electrons heavier are left out."], "values": {"plasma_frequency_eV": 3.76, "rms_fermi_velocity_1e5_m_per_s": 4.28, "resistivity_times_mean_free_path_1e-16_ohm_m2": 16.0, "lowest_plasma_frequency_eV": 1.76, "highest_plasma_frequency_eV": 5.91, "resistivity_times_mean_free_path_along_best_axis_1e-16_ohm_m2": 6.94, "resistivity_times_mean_free_path_along_worst_axis_1e-16_ohm_m2": 53.2}, "structure": {"cell": {"a": 3.879, "b": 11.503, "c": 6.65}, "sites": [["Sc", "4d", 0, 0.2116, 0], ["Zr", "2a", 0, 0, 0.3674], ["Rh", "2b", 0.5, 0, 0.0341], ["Rh", "4e", 0.5, 0.1209, 0.6649], ["Ge", "2a", 0, 0, 0.7925], ["Ge", "4e", 0.5, 0.1683, 0.2879]], "relaxed_in": "r²SCAN", "starting_structure": "a calculated one from the Open Quantum Materials Database"}, "ground_state": {"method": "r²SCAN", "program": "dft", "energy_above_hull_meV_per_atom": 3, "magnetic_order": "none"}, "notes_on_the_results": {"notes": ["The plasma frequency is 5.91 eV along a, 2.08 along c and 1.76 along b, with a root mean square of 3.76. On their own k-mesh, these sums have 0.49 states per eV and atom at the Fermi level.", "The resistivity times λ is 6.94 × 10⁻¹⁶ Ω m² along a, 39.8 along c and 53.2 along b, with a harmonic mean of 16.0."]}, "run_times": {"this_property": ["r²SCAN single point with band energies (9 atoms, 300 k-points, bands at 92 k-points): 35 s on 4 vCPUs (AMD EPYC).", "r²SCAN single point with band energies, 2 runs (9 atoms, 300 k-points): 16 s (bands at 234 k-points) and 25 s (bands at 320 k-points) on 16 vCPUs (AMD EPYC).", "BoltzTraP2, band interpolation and Boltzmann transport, 2 runs (9 atoms, 6 bands): 4 s (92 irreducible k-points) and 4 s (234 irreducible k-points) on 4 vCPUs (AMD EPYC).", "Together these used 14 vCPU-minutes."]}}